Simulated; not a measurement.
{"formula": "C11H9CuIN3O", "space_group": "P-1", "property": "Bader charges", "method": {"name": "r²SCAN+rVV10, with Bader's analysis of the density", "program": "our DFT code", "known_error": "In our tests on over 100 crystals, our DFT code's and VASP's mean charges of an element differed by 0.01 e in the median, and by about 0.3 e at most, in perchlorates, where our DFT code's match a calculation with all the electrons."}, "notes": ["Sites are numbered by element in the order of the structure's list, and are given only where an element's atoms differ by 0.05 e or more.", "A Bader charge is not an oxidation state: in a salt it's usually smaller, and in an alloy it also counts how the atoms share the space.", "Our own script averages the atoms' charges, and gives any maximum of the density on a bond between two like atoms of a non-metal or metalloid to those atoms.", "The values leave out spin–orbit coupling.", "The remaining notes are on the crystal's structure and ground state.", "r²SCAN binds monovalent Cu in halides too weakly against divalent Cu and the metal, by 0.3 to 0.5 eV for each Cu atom in our tests against measurement. So it makes the real CuCl, CuBr and CuI unstable, and halides with less Cu too stable.", "r²SCAN+rVV10 puts Cu's and Ag's filled d levels too high, so such a compound's gap is typically 0.6 to 1.1 eV too narrow, and can close."], "values": {"mean_charges_e": {"Cu": 0.54, "C": 0.25, "O": -0.77, "N": -1.08, "H": 0.14, "I": -0.52}, "charges_of_unlike_sites_e": {"C1": -0.03, "C2": 0.55, "C3": -0.01, "C4": -0.01, "C5": 0.52, "C6": 0.55, "C7": 0.68, "C8": 0.01, "C9": 0.53, "C10": -0.02, "C11": -0.03, "N1": -1.33, "N2": -1.32, "N3": -0.61, "H1": 0.1, "H2": 0.07, "H3": 0.1, "H4": 0.07, "H5": 0.11, "H6": 0.08, "H7": 0.08, "H8": 0.58, "H9": 0.08}, "mean_basin_volumes_Å3": {"Cu": 14.1, "C": 10.3, "O": 16.2, "N": 13.7, "H": 6.3, "I": 47.3}}, "structure": {"cell": {"a": 8.567, "b": 8.754, "c": 9.231, "alpha": 69.69, "beta": 69.55, "gamma": 85.41}, "sites": [["Cu", "2i", 0.0652, 0.1041, 0.3617], ["C", "2i", 0.0077, 0.7411, 0.1603], ["C", "2i", 0.1254, 0.8056, 0.8685], ["C", "2i", 0.1474, 0.7538, 0.0205], ["C", "2i", 0.1445, 0.2136, 0.8588], ["C", "2i", 0.1548, 0.1609, 0.0148], ["C", "2i", 0.2213, 0.426, 0.2092], ["C", "2i", 0.3134, 0.713, 0.0358], ["C", "2i", 0.3301, 0.5588, 0.1597], ["C", "2i", 0.3469, 0.2637, 0.3883], ["C", "2i", 0.4536, 0.5382, 0.2307], ["C", "2i", 0.4614, 0.3892, 0.3463], ["O", "2i", 0.4257, 0.9479, 0.837], ["N", "2i", 0.0226, 0.1538, 0.1496], ["N", "2i", 0.2289, 0.2813, 0.3202], ["N", "2i", 0.4483, 0.8032, 0.9495], ["H", "2i", 0.0199, 0.7005, 0.2807], ["H", "2i", 0.1239, 0.4351, 0.1572], ["H", "2i", 0.2289, 0.8139, 0.7569], ["H", "2i", 0.2545, 0.2165, 0.7541], ["H", "2i", 0.2718, 0.1241, 0.0344], ["H", "2i", 0.3495, 0.1445, 0.4774], ["H", "2i", 0.4452, 0.6312, 0.5952], ["H", "2i", 0.4614, 0.0019, 0.2232], ["H", "2i", 0.4603, 0.3607, 0.8043], ["I", "2i", 0.2116, 0.8289, 0.4322]], "relaxed_in": "r²SCAN+rVV10", "starting_structure": "a measured one from the Crystallography Open Database"}, "ground_state": {"method": "r²SCAN+rVV10", "program": "our DFT code", "energy_above_hull_meV_per_atom": 297, "magnetic_order": "none"}, "notes_on_the_results": {"notes": ["The basins leave out 5% of the cell, where the density is under 0.001 electrons per bohr³."]}, "run_times": {"this_property": ["Our DFT code, r²SCAN+rVV10 single point with Bader charges (52 atoms, 80 k-points): 45 s on 16 vCPUs (AMD EPYC)."]}}